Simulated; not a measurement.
{"material": "amorphous In₉₅Sn₅ oxide", "family": "amorphous oxide semiconductors", "design": {"base": "In", "second": "Sn", "second_percent": 5, "third": null, "third_percent": 0, "fourth": null, "fourth_percent": 0}, "nominal_atomic_percent": {"In": 37.62, "O": 60.4, "Sn": 1.98}, "method": "One cell of this glass, which learned potentials quenched from the melt and DFT then relaxed. One cell's values scatter about the glass's. Springs kept the hot anions from pairing. So fast a quench leaves more disorder than a real glass has, and the composition may really crystallise or unmix. VASP then calculated the cells in r²SCAN+rVV10 at one k-point, without spin. A cell counts as relaxed if no force is over 0.15 eV/Å. A learned potential proposes how the ions follow a strain or a field, and directions in which it slides are pinned. That can leave one cell's modulus a fifth too high. The moduli are Voigt's averages, an upper bound. Neighbours are counted within 1.32 times the cation's usual distance to its three nearest anions, and their means are over the cations. The mean bond length averages each kind of bond's median. The formation energy is from the elements' crystals and molecules, whose runs had their own cutoff and k-meshes, with no correction. The electrons' responses are plain r²SCAN's. ε∞ is from our DFT code, by perturbation theory on a 3×3×3 mesh, with the cells as VASP had relaxed them. The ions' part of κ is VASP's, with Born charges from a finite field at one k-point. The spectrum is VASP's, of independent electrons on a 3×3×3 mesh, with the empty bands raised by HSE06's shift. Tauc's line is fitted where α is 30,000 to 200,000 per cm, and no gap is given where it ends well below the cells' lowest transitions. The index is at 633 nm, from our DFT code's ε∞, with that spectrum's dispersion.", "check_against_measurements": {"summary": "Against measurements on dense films and bulk glasses of oxides and oxynitrides, this method's mean error, and its root-mean-square error in a change, were: density 1% low and 5% (45 cases); Young's modulus 18% low and 21% (29 cases); index 1% high and 3% (34 cases); dielectric constant κ 3% low and 37% (76 cases); Tauc gap 13% low and 23% (31 cases, and 1 with no value). Over amorphous materials of all sorts, they were 1% high and 2% for 50 bond lengths, and 1% high and 13% for 53 coordination numbers. No formation energy or thermal conductivity was compared. Those cases had ε∞ from VASP's finite field at one k-point, so the index and κ with our DFT code's ε∞ haven't been compared with measurements.", "properties": {"density": {"bar": "met", "least_change_taken_as_resolved": "12%"}, "Young's modulus": {"bar": "missed, with an error in a change of 21% (23% among films), against a bar of 11% and 64% for predicting no change", "least_change_taken_as_resolved": "26%"}, "refractive index": {"bar": "missed, with an error in a change of 4.1% among films, against a bar of 3.5% and 19% for predicting no change", "least_change_taken_as_resolved": "7%"}, "dielectric constant κ": {"bar": "missed, with an error in a change of 37% (45% among films), against a bar of 15% and 90% for predicting no change", "least_change_taken_as_resolved": "57%"}, "mean bond length": {"bar": "missed, with an error in a change of 2.7% among films, against a bar of 2% and 22% for predicting no change", "least_change_taken_as_resolved": "4%"}, "mean coordination number": {"bar": "missed, with an error in a change of 13% (15% among films), against a bar of 10% and 69% for predicting no change", "least_change_taken_as_resolved": "17%"}}}, "atoms_in_the_cell": {"In": 38, "O": 61, "Sn": 2}, "density_g_per_cm3": 6.932, "youngs_modulus_gpa": 114.719, "mean_coordination": 5.625, "mean_bond_length_angstrom": 2.156, "formation_energy_ev_per_atom": -1.763, "static_dielectric_constant": 17.543, "refractive_index": 2.233, "bulk_modulus_gpa": 122.06, "shear_modulus_gpa": 42.699, "electronic_dielectric_constant": 4.636, "hse06_gap_between_levels_at_gamma_ev": 1.781, "failures": [], "structure_from_the_learned_potential": {"cubic_cell_side_angstrom": 11.037, "positions_angstrom": {"In": [[2.479, 3.156, 8.186], [9.568, 8.934, 2.581], [8.333, 4.045, 8.65], [7.173, 8.735, 0.654], [4.76, 6.41, 8.63], [3.653, 0.49, 4.67], [2.009, 5.635, 10.978], [1.971, 0.252, 10.152], [7.256, 6.196, 3.39], [10.758, 10.987, 4.906], [5.989, 5.182, 0.513], [9.02, 9.315, 6.821], [10.93, 2.932, 10.728], [8.685, 0.371, 10.354], [10.531, 6.837, 4.93], [4.736, 3.507, 5.89], [0.168, 5.806, 8.204], [1.828, 8.59, 2.718], [6.443, 3.098, 3.276], [9.21, 6.002, 0.556], [5.166, 9.106, 6.221], [3.16, 2.887, 1.568], [3.647, 5.764, 2.744], [8.018, 7.345, 8.979], [10.977, 8.711, 9.997], [5.099, 0.542, 1.033], [7.233, 1.043, 6.201], [1.905, 9.128, 7.177], [5.598, 2.53, 9.582], [5.81, 10.154, 9.106], [1.283, 0.585, 2.235], [9.209, 3.685, 5.569], [2.912, 6.312, 5.882], [10.587, 1.044, 7.876], [10.321, 3.606, 2.593], [3.439, 8.743, 10.872], [8.549, 0.913, 2.669], [6.764, 6.151, 6.22]], "O": [[5.072, 8.22, 9.648], [10.781, 4.702, 0.9], [3.698, 7.767, 7.217], [9.736, 8.831, 4.912], [7.182, 8.194, 7.111], [5.22, 9.417, 1.373], [5.87, 7.499, 4.865], [1.906, 9.356, 9.285], [7.61, 3.028, 6.865], [1.027, 7.206, 6.382], [10.87, 2.099, 5.881], [6.6, 0.789, 10.186], [4.484, 2.859, 7.937], [4.656, 5.415, 6.748], [8.612, 2.954, 3.707], [0.143, 10.281, 6.818], [2.922, 2.263, 5.677], [7.241, 6.802, 10.919], [1.253, 4.161, 9.581], [7.555, 8.208, 2.71], [3.358, 10.266, 6.324], [5.457, 6.686, 2.195], [0.084, 7.523, 3.021], [5.221, 10.105, 4.287], [8.67, 0.179, 7.631], [9.753, 8.037, 0.577], [9.401, 5.654, 9.572], [9.522, 2.302, 9.321], [1.024, 2.479, 3.267], [1.692, 4.551, 6.833], [1.094, 6.922, 9.672], [7.695, 9.375, 9.755], [7.88, 4.976, 1.859], [6.981, 3.828, 10.265], [1.5, 1.787, 0.502], [8.571, 5.974, 5.031], [4.056, 10.701, 10.323], [6.21, 4.692, 4.627], [1.479, 1.438, 8.541], [3.541, 1.065, 2.537], [10.65, 10.812, 9.911], [8.355, 10.398, 1.215], [6.84, 5.736, 8.241], [10.918, 4.68, 4.433], [1.803, 9.906, 1.008], [5.893, 10.82, 7.192], [5.615, 1.882, 4.929], [6.62, 1.455, 2.095], [3.02, 4.732, 4.498], [9.902, 8.011, 8.254], [8.571, 0.334, 4.758], [1.749, 10.442, 3.971], [2.752, 7.304, 1.164], [4.156, 5.384, 10.318], [2.236, 4.661, 1.723], [4.959, 4.059, 2.067], [4.206, 2.192, 11.003], [3.36, 7.648, 3.85], [10.434, 10.845, 2.842], [9.781, 4.747, 7.208], [9.716, 2.047, 1.224]], "Sn": [[1.391, 3.405, 5.067], [5.289, 8.48, 3.193]]}}, "structure_relaxed_by_dft": {"cubic_cell_side_angstrom": 11.013, "positions_angstrom": {"In": [[2.442, 3.152, 8.091], [9.561, 8.923, 2.634], [8.298, 4.054, 8.643], [7.189, 8.682, 0.686], [4.701, 6.401, 8.574], [3.636, 0.488, 4.66], [1.923, 5.626, 10.985], [2.061, 0.284, 10.124], [7.296, 6.128, 3.367], [10.766, 0.027, 4.913], [5.886, 5.208, 0.387], [8.963, 9.3, 6.763], [10.962, 2.924, 10.632], [8.721, 0.558, 10.571], [10.497, 6.798, 4.912], [4.68, 3.504, 5.856], [0.168, 5.828, 8.164], [1.849, 8.572, 2.703], [6.364, 3.024, 3.291], [9.364, 6.062, 0.544], [5.125, 9.104, 6.232], [3.197, 2.886, 1.476], [3.694, 5.74, 2.74], [7.996, 7.319, 8.98], [10.916, 8.768, 9.941], [5.096, 0.495, 1.015], [7.193, 1.041, 6.207], [1.873, 9.113, 7.156], [5.603, 2.452, 9.499], [5.917, 10.081, 9.091], [1.293, 0.607, 2.235], [9.164, 3.676, 5.567], [2.897, 6.317, 5.82], [10.512, 1.004, 7.902], [10.138, 3.671, 2.523], [3.437, 8.688, 10.816], [8.515, 0.891, 2.74], [6.724, 6.138, 6.218]], "O": [[5.112, 8.148, 9.646], [10.893, 4.668, 0.82], [3.649, 7.755, 7.213], [9.709, 8.773, 4.884], [7.113, 8.207, 7.13], [5.224, 9.356, 1.385], [5.824, 7.488, 4.901], [1.896, 9.372, 9.257], [7.538, 3.039, 6.858], [1.013, 7.195, 6.356], [10.822, 2.095, 5.88], [6.635, 0.768, 10.201], [4.459, 2.868, 7.891], [4.63, 5.412, 6.702], [8.519, 2.868, 3.737], [0.125, 10.264, 6.803], [2.854, 2.249, 5.649], [7.296, 6.712, 10.995], [1.271, 4.201, 9.491], [7.541, 8.169, 2.763], [3.325, 10.252, 6.308], [5.508, 6.632, 2.193], [0.111, 7.489, 3.004], [5.209, 10.09, 4.28], [8.604, 0.169, 7.594], [9.767, 8.099, 0.597], [9.385, 5.66, 9.543], [9.483, 2.336, 9.285], [0.86, 2.473, 3.237], [1.668, 4.566, 6.752], [1.035, 6.95, 9.69], [7.738, 9.299, 9.786], [8.416, 5.026, 2.066], [6.934, 3.789, 10.261], [1.5, 1.793, 0.495], [8.526, 5.94, 5.086], [4.111, 10.62, 10.268], [6.157, 4.68, 4.561], [1.422, 1.478, 8.571], [3.54, 1.102, 2.525], [10.589, 10.851, 9.908], [8.32, 10.357, 1.302], [6.798, 5.724, 8.251], [10.844, 4.683, 4.397], [1.853, 9.914, 1.008], [5.826, 10.836, 7.212], [5.554, 1.85, 4.934], [6.591, 1.405, 2.096], [3.028, 4.689, 4.461], [9.872, 8.0, 8.197], [8.535, 0.26, 4.79], [1.756, 10.417, 3.966], [2.762, 7.278, 1.164], [4.073, 5.382, 10.259], [2.29, 4.643, 1.733], [5.028, 4.034, 1.964], [4.161, 2.111, 10.884], [3.363, 7.609, 3.852], [10.423, 10.849, 2.851], [9.768, 4.705, 7.212], [9.586, 2.022, 1.119]], "Sn": [[1.343, 3.406, 4.995], [5.343, 8.45, 3.211]]}}, "run_times": ["r²SCAN response to a field in our DFT code, 4 runs (101 atoms): 33 to 48 s each on one H100."]}